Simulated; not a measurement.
{"formula": "Pt7InSi2", "space_group": "I4/mmm", "property": "plasma frequency and Fermi velocity", "method": {"name": "r²SCAN", "program": "The DFT code and BoltzTraP2 26.3.1", "known_error": "In our tests on 28 metals, its plasma frequencies missed the measured ones by 13% in the median and were mostly too high, most of all in the magnets Fe and FeSn, at 1.7 and 2.6 times the measured."}, "notes": ["BoltzTraP2 interpolated the bands from 302 irreducible k-points. The sums over the Fermi surface are at 300 K, without spin–orbit coupling. The plasma frequency is Drude's, unscreened. All electrons are taken to have one mean free path λ, which isn't calculated. Correlations that make electrons heavier are left out."], "structure": {"cell": {"a": 3.992, "c": 19.751}, "sites": [["Pt", "2a", 0, 0, 0], ["Pt", "4d", 0, 0.5, 0.25], ["Pt", "8g", 0, 0.5, 0.1058], ["In", "2b", 0, 0, 0.5], ["Si", "4e", 0, 0, 0.1752]], "relaxed_in": "r²SCAN", "starting_structure": "a calculated one from the Alexandria database"}, "values": {"plasma_frequency_eV": 4.43, "rms_fermi_velocity_1e5_m_per_s": 6.47, "resistivity_times_mean_free_path_1e-16_ohm_m2": 17.5, "lowest_plasma_frequency_eV": 4.26, "highest_plasma_frequency_eV": 4.76, "resistivity_times_mean_free_path_along_best_axis_1e-16_ohm_m2": 14.1, "resistivity_times_mean_free_path_along_worst_axis_1e-16_ohm_m2": 19.9}, "ground_state": {"method": "r²SCAN", "program": "dft", "energy_above_hull_meV_per_atom": 0, "magnetic_order": "none"}, "notes_on_the_results": {"notes": ["The plasma frequency is 4.26 eV in the ab plane and 4.76 along c, with a root mean square of 4.43. On their own k-mesh, these sums have 0.28 states per eV and atom at the Fermi level.", "The resistivity times λ is 19.9 × 10⁻¹⁶ Ω m² in the ab plane and 14.1 along c, with a harmonic mean of 17.5."]}, "run_times": {"this_property": ["r²SCAN single point with band energies (10 atoms, 288 k-points, bands at 60 k-points): 16 s on 4 vCPUs (AMD EPYC).", "r²SCAN single point with band energies, 4 runs (10 atoms, 288 k-points): from 10 s (bands at 157 k-points) to 19 s (bands at 302 k-points) on 16 vCPUs (AMD EPYC), summing to 61 s.", "BoltzTraP2, band interpolation and Boltzmann transport, 3 runs (10 atoms, 8 bands): from 9 s (60 irreducible k-points) to 11 s (302 irreducible k-points) on 4 vCPUs, summing to 31 s.", "Together these used 19 vCPU-minutes."]}}